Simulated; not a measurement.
{"formula": "CsAgHfTe3", "space_group": "P2_1/m", "property": "point defect", "of": {"defect": "interstitial H"}, "method": {"name": "r²SCAN+rVV10 supercell at one k-point, searched from several starting structures in PBEsol, corrected for its size, and set against HSE06's band edges", "program": "VASP 6.6.1, with our DFT code for the band edges and the permittivity, and pydefect 0.10.1 for the correction", "known_error": "Hydrogen's levels were 0.07 eV from measured ones on average in eight semiconductors; formation energies were 0.5 eV off for Schottky and Frenkel pairs, nearly all in halides, and a like calculation of neutral oxygen vacancies was 0.8 eV off."}, "notes": ["Charges from +1 to −1 were calculated, in a supercell of 48 atoms whose images lie 11.3 Å apart. There, at one mean-value k-point, away from Γ, VASP relaxed eleven defect structures with PBEsol, and then, with r²SCAN+rVV10, the best at each charge that the defect held. A relaxation stops, often at its first step in the second functional, once it is predicted to gain under 4 meV more in the first or 8 meV in the second, and that gain is counted. One that runs out of steps may have up to 50 meV left. The size correction (after Kumagai and Oba) uses a static permittivity of 8 to 24 by axis, from our DFT code's perturbation theory with r²SCAN. That functional gives this crystal a direct gap of only 0.49 eV, so the permittivity is a rough one, from a coarse k-mesh that avoids the points of high symmetry.", "H₂ is taken as no richer than at 1000 K and 1 bar, and all else is at 0 K.", "Only its likeliest places were calculated, so a lower one may have been missed. Only the nearest neighbours are listed, so longer bonds may be left out.", "The remaining notes are on the crystal's structure and ground state.", "r²SCAN+rVV10 puts Cu's and Ag's filled d levels too high, so such a compound's gap is typically 0.6 to 1.1 eV too narrow, and can close.", "With spin–orbit coupling a gap in r²SCAN+rVV10 is usually too narrow, so it needn't be nearer the real one than the gap without."], "caution": "Some of these results are doubtful; see the notes after them.", "structure": {"cell": {"a": 9.495, "b": 4.231, "c": 10.968, "beta": 113.51}, "sites": [["Cs", "2e", 0.2496, 0.25, 0.2774], ["Ag", "2e", 0.0723, 0.25, 0.6004], ["Hf", "2e", 0.6935, 0.25, 0.1632], ["Te", "2e", 0.1119, 0.25, 0.8663], ["Te", "2e", 0.5338, 0.25, 0.8705], ["Te", "2e", 0.7472, 0.25, 0.4348]], "relaxed_in": "r²SCAN+rVV10", "starting_structure": "a calculated one, made by putting other elements into a structure from the Materials Project or the Crystallography Open Database and relaxing it with the learned potential PET-OMat"}, "values": {"host_band_gap_eV": 0.77, "stable_charges": [1, -1], "further_charges_may_be_stable": true, "transition_levels": [{"charges": "+1/-1", "above_valence_band_eV": 0.19, "below_conduction_band_eV": 0.59}], "formation_energy_with_fermi_level_at_valence_band_top_eV": {"+1": 1.51, "-1": 1.88}, "formation_energy_with_fermi_level_in_mid_gap_eV": 1.49, "growth_for_these_energies": {"favours_the_defect": "most", "chemical_potentials_from_elements_at_0_K_eV": {"H": -0.71}, "in_equilibrium_with": ["H₂ gas at 1000 K and 1 bar"]}}, "ground_state": {"method": "r²SCAN+rVV10", "program": "our DFT code", "energy_above_hull_meV_per_atom": 0, "magnetic_order": "none"}, "notes_on_the_results": {"notes": ["Aligned by the mean electrostatic potential, HSE06's valence-band top lies 0.19 eV below r²SCAN+rVV10's, and its conduction-band bottom 0.15 eV above r²SCAN+rVV10's, whose gap is 0.43 eV with the supercell's settings. These values leave out spin–orbit coupling, which narrows the ground state's gap by 0.13 eV. Unless it is said below, a deep level stays put while those edges move, so its depth changes by that edge's shift.", "The level (+1/−1) is where those two charges cross, but the charge 0 may be stable between them, since the search for a trapped hole found only one that has at most a quarter of its orbital on any one atom, and whose depth this method can't give. The charge of +1 may not be stable at all, since the state at a charge of 0 may lie lower.", "At a charge of +1, it has 1 Te at 1.70 Å. At a charge of −1, it has 1 Hf at 1.83 Å.", "These further numbers aren't settled. A state at a charge of 0 isn't counted, since a carrier might trap itself more deeply. If it is counted, then by r²SCAN+rVV10's own states, at +1, 0 and −1, (0/−1) lies 0.16 eV inside the valence band. A carrier in a wide orbital is counted from its band edge there, and moves with it from r²SCAN to HSE06. The energy of a hole in a wide orbital depends on the cell. At its one k-point, the perfect crystal's highest filled level lies 0.41 eV below the valence-band top. At a charge of 0 the search for a trapped hole found one that is bound by 0.05 eV, but only 12% of it lies on its leading atom. The distortion that traps the hole costs 0.28 eV, so that its light would peak at 0.44 eV."]}, "run_times": {"this_property": ["Our DFT code, r²SCAN single point (12 atoms, 24 k-points): 13 s on 4 vCPUs (Intel Xeon).", "Our DFT code, r²SCAN single point (12 atoms, 120 k-points): 12 s on 16 vCPUs (Intel Xeon).", "Our DFT code, r²SCAN single point with band energies (12 atoms, 60 k-points, bands at 118 k-points): 37 s on 16 vCPUs (Intel Xeon).", "Our DFT code, r²SCAN single point with band energies, 2 runs (12 atoms): 26 s (48 k-points, bands at 4 k-points) and 41 s (60 k-points, bands at 21 k-points) on 4 vCPUs (Intel Xeon).", "Our DFT code, HSE06 single point, 2 runs (12 atoms, 48 k-points): 2.1 to 2.3 min each on 32 vCPUs (Intel Xeon).", "Our DFT code, r²SCAN DFPT permittivity and Born charges with their ground state (12 atoms, 30 k-points): 3.0 min on 16 vCPUs (AMD EPYC).", "Our DFT code, r²SCAN DFPT Γ-point phonons with their ground state (12 atoms, 30 k-points): 29 min on 16 vCPUs (Intel Xeon).", "pydefect, finite-size charge corrections, 20 runs: 2 to 4 s each on 4 vCPUs (Intel Xeon), summing to 47 s.", "Its runs, timed or not, include those on the perfect crystal, and any on an element, but not those behind its hull of competing phases."]}}